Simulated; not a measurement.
{"formula": "EuZnGeS4", "space_group": "Fddd", "property": "a lanthanide's 4f levels, the gap with them, and whether a valence holds", "method": {"name": "r²SCAN+U on the 4f shell, starting from the crystal as relaxed in r²SCAN", "program": "our DFT code", "settings": {"U": 5, "valence": 2}, "run_in": "r²SCAN+U, with Eu²⁺ and U = 5 eV", "in_general": "The crystal is recalculated, unmoved, with U on the 4f electrons, their spins usually parallel, without spin–orbit coupling or multiplets. Gaps are mostly too narrow: at U = 5 eV, EuO gets 0.3 eV in its measured cell, against 0.9 measured (Steeneken, arXiv:1203.6771), and less if relaxed without U. Trivalent ions' 4f levels lie too low against anions' states (empty ones by 1.5–2.5 eV in four oxides), widening Ce³⁺'s gaps. Our DFT code or VASP gives the states and their weights on the 4f shell, and our own scripts steer the shell to its valence and read the levels from those weights.", "caveats": ["The ground state's runs didn't search the filling of the open d or f shell, so a state of lower energy, perhaps with a gap, may have been missed.", "The U of 5 eV was chosen here among published values, partly by the measured gaps of the lanthanides' sesquioxides, which may have included this crystal.", "With a divalent lanthanide this gap also depends on the program, since VASP's gaps at the same U were 0.3 to 0.7 eV narrower in tests.", "Its measured Zn–S and Ge–S bonds are about equally long, so Zn and Ge are probably mixed in the real crystal. Here they are ordered."]}, "notes": ["4f levels: our DFT code calculated the crystal again in r²SCAN+U, with U − J = 5 eV on Eu's 4f electrons, which are in the valence, without spin–orbit coupling and without moving an atom. It started Eu as Eu²⁺, 4f⁷, with all 4f spins parallel."], "structure": {"origin_choice": 2, "cell": {"a": 12.191, "b": 20.428, "c": 20.531}, "sites": [["Eu", "8a", 0.125, 0.125, 0.125], ["Eu", "8b", 0.125, 0.125, 0.625], ["Eu", "16g", 0.125, 0.125, 0.3695], ["Zn", "32h", 0.0873, 0.2958, 0.2467], ["Ge", "32h", 0.1304, 0.2598, 0.7526], ["S", "32h", 0.0086, -0.0012, 0.9115], ["S", "32h", 0.0053, 0.2505, 0.6684], ["S", "32h", 0.0094, 0.344, 0.4998], ["S", "32h", 0.0176, 0.0795, 0.751]], "relaxed_in": "r²SCAN", "starting_structure": "a measured one from the Crystallography Open Database"}, "values": {"band_gap_with_the_4f_electrons_by_r²SCAN+U_in_eV": 0.8, "position_of_the_highest_filled_4f_level_by_r²SCAN+U_in_eV": 0.2, "position_of_the_lowest_empty_4f_level_by_r²SCAN+U_in_eV": 10.2, "whether_the_4f_shell_keeps_its_valence_in_r²SCAN+U": true}, "notes_on_the_results": {"notes": ["The shell keeps that count.", "The highest filled 4f level is centred 0.2 eV above the top of the filled states that are less than half 4f, and the lowest empty one 10.2 eV above that top. The top of the valence band mixes 4f with other states, so the level from which these heights are measured can jump by over 1 eV between like crystals, whose heights shouldn't be compared.", "Band gap with the 4f electrons: 0.80 eV, from states that are 60% 4f to states that are 1% 4f.", "The spin moment on Eu is 6.91 μB, and the net spin moment 7.00 μB per formula unit."]}, "run_times": {"this_calculation": ["Our DFT code, r²SCAN+U ground state and band edges (56 atoms, 3×3×3 k-mesh, spin-polarised): 10 min on 32 vCPUs (Intel Xeon)."]}}